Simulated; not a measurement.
{"formula": "CsTl(HF2)2", "space_group": "I422", "property": "orbital make-up of the electronic states", "method": {"name": "r²SCAN, with Löwdin's projections of the states", "program": "our DFT code", "known_error": "In our tests on 61 crystals, our DFT code and VASP agreed within 0.05 eV on a centre and 1 point on a share nine times in ten, but another choice of orbitals often changes a share by 10 to 60% of itself, and typically moves a centre by 0.1 eV, or by 0.3 for an early metal's d and 0.7 for a metal's p."}, "notes": ["Our DFT code projects the states on free atoms' orbitals, made orthogonal by Löwdin's method, and our own script averages over energy, so counts and shares are approximate.", "A shell's centre is the mean energy of the middle 80% of its filled states, over all its element's atoms, and its marks are the means around their 10% and 90% points. Its count includes its share of the bonds, so a formally empty shell has one too.", "What a shell has below the lowest energy that is counted, as in the 2s bands of N, O and F, is left out, so its count can be short.", "Energies are from the valence-band top, and states are counted down to −12 eV, or −17 for Cs 5p and Tl 6s. A shell may have gaps between its marks, so its centre is a mean and needn't be a level. Weight in a distant band can pull a mark far out, and the centre too.", "The shares of the highest filled and the lowest empty state are means over any states that are degenerate with them. Those within 0.3 eV can differ, since a flatter band nearby can outweigh that state.", "The rest of the states lies in shells that aren't named, such as most elements' outer s, or in no orbital, as between the atoms. Most metals' empty p shells aren't projected on, so their neighbours' counts and shares take in part of that weight.", "The empty d shell of Cs isn't projected on, so the other atoms' shares take in part of that weight.", "These states are calculated without spin–orbit coupling, which would split Cs 5p and Tl 6p.", "The remaining notes are on the crystal's structure and ground state.", "Without spin–orbit coupling, the gap in r²SCAN of a halide of Tl or Pb is typically about 10% too narrow.", "With spin–orbit coupling a gap in r²SCAN is usually too narrow, so it needn't be nearer the real one than the gap without."], "values": {"filled_shells": {"Cs 5p": {"electrons_per_atom": 5.9, "centre_eV": -5.09, "lower_mark_eV": -5.6, "upper_mark_eV": -3.3}, "Tl 6s": {"electrons_per_atom": 1.9, "centre_eV": -2.02, "lower_mark_eV": -3.8, "upper_mark_eV": -0.4}, "Tl 6p": {"electrons_per_atom": 0.4, "centre_eV": -2.9, "lower_mark_eV": -5.7, "upper_mark_eV": -1.5}, "H 1s": {"electrons_per_atom": 0.3, "centre_eV": -5.88, "lower_mark_eV": -6.1, "upper_mark_eV": -5.0}, "F 2p": {"electrons_per_atom": 5.7, "centre_eV": -2.18, "lower_mark_eV": -5.5, "upper_mark_eV": -1.3}}, "shares_within_0.3_eV_of_the_valence_band_top_percent": {"F 2p": 52, "Tl 6s": 46, "Tl 6p": 1, "the rest": 1}, "shares_within_0.3_eV_of_the_conduction_band_bottom_percent": {"Tl 6p": 79, "F 2p": 4, "H 1s": 1, "Tl 6s": 1, "the rest": 15}, "shares_of_the_highest_filled_state_percent": {"F 2p": 53, "Tl 6s": 46, "the rest": 1}, "shares_of_the_lowest_empty_state_percent": {"Tl 6p": 72, "F 2p": 6, "H 1s": 1, "the rest": 22}}, "structure": {"cell": {"a": 5.962, "c": 7.569}, "sites": [["Cs", "2a", 0, 0, 0], ["Tl", "2b", 0, 0, 0.5], ["H", "4d", 0, 0.5, 0.25], ["F", "8j", 0.1351, 0.6351, 0.25]], "relaxed_in": "r²SCAN", "starting_structure": "a calculated one from the Open Quantum Materials Database"}, "ground_state": {"method": "r²SCAN", "program": "our DFT code", "energy_above_hull_meV_per_atom": 15, "magnetic_order": "none"}, "notes_on_the_results": {"notes": ["The highest energy at which Cs 5p holds most of the states is −4.55 eV, and the next band begins 0.60 eV above that."]}, "run_times": {"this_property": ["Our DFT code, r²SCAN single point with density of states (8 atoms, 6×6×6 k-mesh, 13×13×13 k-mesh for the density of states): 17 s on 16 vCPUs (Intel Xeon)."]}}